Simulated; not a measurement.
{"material": "amorphous Al₆₅B₃₅ oxide", "family": "silicate glasses and oxynitrides", "design": {"base": "Al", "second": "B", "second_percent": 35, "third": null, "third_percent": 0, "fourth": null, "fourth_percent": 0, "nitrogen": 0}, "nominal_atomic_percent": {"Al": 26.0, "B": 14.0, "O": 60.0}, "method": "One cell of this glass, which learned potentials quenched from the melt and DFT then relaxed. One cell's values scatter about the glass's. Springs kept the hot anions from pairing. So fast a quench leaves more disorder than a real glass has, and the composition may really crystallise or unmix. VASP then calculated the cells in r²SCAN+rVV10 at one k-point, without spin. A cell counts as relaxed if no force is over 0.15 eV/Å. A learned potential proposes how the ions follow a strain or a field, and directions in which it slides are pinned. That can leave one cell's modulus a fifth too high. The moduli are Voigt's averages, an upper bound. Neighbours are counted within 1.32 times the cation's usual distance to its three nearest anions, and their means are over the cations. The mean bond length averages each kind of bond's median. The formation energy is from the elements' crystals and molecules, whose runs had their own cutoff and k-meshes, with no correction. The electrons' responses are plain r²SCAN's. The spectrum is of independent electrons on a finer mesh, with the empty bands raised by HSE06's shift. Tauc's line is fitted where α is 30,000 to 200,000 per cm, and no gap is given where it ends well below the cells' lowest transitions. The index is at 633 nm, from ε∞ in a finite field, with that spectrum's dispersion.", "check_against_measurements": {"summary": "Against measurements on dense films and bulk glasses of oxides and oxynitrides, this method's mean error, and its root-mean-square error in a change, were: density 1% low and 5% (45 cases); Young's modulus 18% low and 21% (29 cases); index 1% high and 3% (34 cases); dielectric constant κ 3% low and 37% (76 cases); Tauc gap 13% low and 23% (31 cases, and 1 with no value). Over amorphous materials of all sorts, they were 1% high and 2% for 50 bond lengths, and 1% high and 13% for 53 coordination numbers. No formation energy or thermal conductivity was compared.", "properties": {"density": {"bar": "met", "least_change_taken_as_resolved": "12%"}, "Young's modulus": {"bar": "missed, with an error in a change of 21% (23% among films), against a bar of 11% and 64% for predicting no change", "least_change_taken_as_resolved": "26%"}, "refractive index": {"bar": "missed, with an error in a change of 4.1% among films, against a bar of 3.5% and 19% for predicting no change", "least_change_taken_as_resolved": "7%"}, "dielectric constant κ": {"bar": "missed, with an error in a change of 37% (45% among films), against a bar of 15% and 90% for predicting no change", "least_change_taken_as_resolved": "57%"}, "Tauc gap": {"bar": "missed, with an error in a change of 23%, against a bar of 9% and 39% for predicting no change", "least_change_taken_as_resolved": "26%"}, "mean bond length": {"bar": "missed, with an error in a change of 2.7% among films, against a bar of 2% and 22% for predicting no change", "least_change_taken_as_resolved": "4%"}, "mean coordination number": {"bar": "missed, with an error in a change of 13% (15% among films), against a bar of 10% and 69% for predicting no change", "least_change_taken_as_resolved": "17%"}}}, "atoms_in_the_cell": {"Al": 26, "B": 14, "O": 60}, "density_g_per_cm3": 2.726, "youngs_modulus_gpa": 113.344, "mean_coordination": 4.0, "mean_bond_length_angstrom": 1.693, "formation_energy_ev_per_atom": -2.945, "static_dielectric_constant": 6.498, "refractive_index": 1.613, "tauc_gap_ev": 6.077, "bulk_modulus_gpa": 86.943, "shear_modulus_gpa": 44.181, "electronic_dielectric_constant": 2.567, "hse06_gap_between_levels_at_gamma_ev": 5.768, "failures": [], "structure_from_the_learned_potential": {"cubic_cell_side_angstrom": 10.352, "positions_angstrom": {"Al": [[9.214, 5.582, 4.744], [3.99, 8.465, 4.977], [5.718, 2.594, 3.592], [5.793, 8.801, 7.787], [2.637, 2.354, 7.224], [9.697, 5.657, 7.752], [5.3, 7.565, 2.262], [7.69, 7.344, 9.016], [7.179, 4.988, 1.321], [5.958, 5.383, 7.19], [8.275, 2.968, 8.554], [5.466, 0.832, 6.205], [0.204, 9.193, 0.218], [6.738, 9.813, 0.363], [10.058, 3.985, 0.173], [3.252, 3.813, 2.171], [9.851, 0.448, 3.478], [4.493, 0.676, 1.606], [9.92, 8.882, 7.361], [2.436, 6.241, 0.941], [1.74, 1.115, 1.457], [5.338, 1.329, 8.83], [8.504, 3.222, 2.757], [5.386, 5.526, 3.963], [7.609, 3.616, 5.916], [3.875, 4.393, 9.326]], "B": [[6.042, 3.246, 9.841], [2.753, 8.653, 1.289], [1.883, 7.954, 6.507], [2.233, 2.875, 4.82], [1.479, 5.969, 9.129], [1.43, 4.882, 3.526], [1.861, 2.555, 9.817], [8.981, 7.897, 3.422], [8.642, 7.267, 0.989], [3.2, 7.729, 8.584], [1.24, 0.512, 8.612], [2.396, 0.475, 4.077], [9.178, 1.224, 0.81], [9.058, 1.051, 6.278]], "O": [[6.804, 3.369, 2.391], [1.849, 3.496, 3.621], [9.364, 9.171, 3.246], [7.01, 3.997, 7.579], [8.946, 5.075, 6.362], [0.648, 8.334, 6.134], [4.727, 2.867, 9.662], [8.149, 0.369, 0.627], [4.51, 3.996, 3.464], [4.247, 1.657, 7.327], [3.037, 9.676, 4.134], [0.934, 5.546, 10.342], [2.714, 6.628, 9.426], [6.538, 7.018, 7.653], [3.544, 4.804, 0.66], [1.925, 1.151, 9.723], [6.342, 4.457, 10.254], [0.445, 9.759, 8.87], [6.207, 5.072, 5.422], [6.865, 2.253, 9.393], [5.252, 0.443, 0.03], [9.208, 7.369, 8.084], [8.945, 10.225, 6.934], [6.115, 5.98, 2.356], [9.292, 4.423, 8.967], [9.484, 1.173, 4.997], [3.273, 2.062, 1.677], [2.206, 5.409, 2.527], [2.175, 3.484, 5.99], [8.476, 3.969, 4.31], [1.528, 8.177, 0.889], [1.42, 1.076, 7.431], [4.809, 7.261, 3.957], [1.306, 0.689, 3.207], [1.269, 3.01, 0.608], [6.284, 2.218, 5.281], [5.119, 9.368, 6.0], [8.827, 7.046, 2.293], [2.208, 8.249, 7.838], [2.784, 1.592, 4.805], [5.297, 1.035, 3.056], [0.477, 5.458, 4.169], [2.372, 3.32, 8.81], [6.195, 0.257, 7.723], [6.07, 8.952, 1.717], [8.703, 7.236, 4.562], [9.191, 8.207, 0.211], [7.773, 6.456, 0.266], [2.997, 9.978, 1.387], [9.332, 2.293, 10.164], [4.391, 8.243, 8.729], [1.064, 5.788, 7.906], [6.903, 8.837, 9.28], [2.848, 7.435, 5.736], [4.42, 5.103, 7.9], [8.962, 4.406, 1.514], [0.172, 0.39, 0.981], [9.234, 1.719, 2.326], [3.629, 7.599, 1.495], [8.635, 2.256, 6.908]]}}, "structure_relaxed_by_dft": {"cubic_cell_side_angstrom": 10.337, "positions_angstrom": {"Al": [[9.174, 5.58, 4.731], [3.98, 8.439, 4.968], [5.703, 2.579, 3.587], [5.802, 8.787, 7.767], [2.633, 2.358, 7.213], [9.691, 5.649, 7.732], [5.322, 7.542, 2.266], [7.68, 7.323, 9.001], [7.159, 4.97, 1.316], [5.943, 5.367, 7.184], [8.266, 2.959, 8.548], [5.447, 0.82, 6.192], [0.207, 9.166, 0.231], [6.742, 9.781, 0.366], [10.043, 3.994, 0.17], [3.242, 3.83, 2.17], [9.832, 0.445, 3.468], [4.465, 0.722, 1.58], [9.908, 8.865, 7.365], [2.432, 6.263, 0.943], [1.728, 1.128, 1.453], [5.332, 1.31, 8.817], [8.487, 3.21, 2.749], [5.377, 5.511, 3.965], [7.601, 3.614, 5.916], [3.87, 4.381, 9.319]], "B": [[6.028, 3.228, 9.833], [2.766, 8.654, 1.31], [1.88, 7.929, 6.485], [2.228, 2.886, 4.806], [1.477, 5.978, 9.113], [1.415, 4.906, 3.517], [1.853, 2.559, 9.804], [8.953, 7.889, 3.423], [8.621, 7.239, 0.991], [3.21, 7.74, 8.572], [1.245, 0.506, 8.602], [2.39, 0.477, 4.076], [9.168, 1.22, 0.793], [9.046, 1.052, 6.273]], "O": [[6.787, 3.347, 2.381], [1.844, 3.513, 3.608], [9.363, 9.153, 3.223], [6.995, 3.988, 7.581], [8.928, 5.065, 6.349], [0.637, 8.307, 6.127], [4.706, 2.843, 9.645], [8.143, 0.363, 0.604], [4.498, 3.984, 3.469], [4.233, 1.644, 7.319], [3.018, 9.654, 4.145], [0.929, 5.548, 10.328], [2.708, 6.646, 9.415], [6.528, 6.998, 7.641], [3.531, 4.809, 0.659], [1.932, 1.152, 9.714], [6.309, 4.446, 10.242], [0.459, 9.727, 8.864], [6.195, 5.049, 5.422], [6.855, 2.24, 9.381], [5.249, 0.422, 0.036], [9.195, 7.351, 8.067], [8.949, 10.215, 6.941], [6.099, 5.943, 2.36], [9.284, 4.424, 8.947], [9.45, 1.17, 4.981], [3.259, 2.087, 1.669], [2.204, 5.433, 2.527], [2.162, 3.491, 5.982], [8.454, 3.961, 4.3], [1.537, 8.162, 0.916], [1.414, 1.082, 7.422], [4.816, 7.245, 3.955], [1.296, 0.701, 3.207], [1.252, 3.009, 0.614], [6.27, 2.196, 5.272], [5.103, 9.343, 5.995], [8.793, 7.021, 2.3], [2.234, 8.261, 7.804], [2.793, 1.604, 4.786], [5.284, 1.021, 3.033], [0.452, 5.472, 4.155], [2.36, 3.327, 8.797], [6.199, 0.259, 7.702], [6.165, 8.874, 1.713], [8.657, 7.237, 4.569], [9.194, 8.163, 0.211], [7.746, 6.432, 0.261], [2.994, 9.985, 1.396], [9.322, 2.297, 10.131], [4.401, 8.255, 8.733], [1.072, 5.793, 7.884], [6.912, 8.826, 9.255], [2.841, 7.392, 5.713], [4.403, 5.1, 7.894], [8.939, 4.397, 1.509], [0.177, 0.389, 0.969], [9.219, 1.712, 2.311], [3.652, 7.606, 1.504], [8.63, 2.26, 6.903]]}}, "run_times": ["melt and quench on the learned potential PET-MAD-S 1.6 (with VASP's single points, to correct its pressure), 6 runs (100 atoms): 6,160 to 7,909 s each on 4 vCPUs (AMD EPYC).", "r²SCAN+rVV10 relaxation in VASP, 6 runs (100 atoms): 205 to 458 s each on 16 vCPUs (AMD EPYC, Intel Xeon).", "r²SCAN response to a field in VASP, 4 runs (100 atoms): 666 to 1,438 s each on 16 vCPUs (AMD EPYC).", "r²SCAN+rVV10 force constants in VASP, 4 runs (100 atoms): 356 to 914 s each on 16 vCPUs (AMD EPYC, Intel Xeon).", "r²SCAN+rVV10 elastic constants in VASP, 6 runs (100 atoms): 471 to 1,249 s each on 16 vCPUs (AMD EPYC, Intel Xeon).", "HSE06 levels in VASP, 4 runs (100 atoms): 81 to 263 s each on 16 vCPUs (AMD EPYC).", "r²SCAN optical spectrum in VASP, 4 runs (100 atoms): 308 to 485 s each on 16 vCPUs (AMD EPYC)."]}